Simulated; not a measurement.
{"formula": "NaAl(SO4)2", "space_group": "C2/m", "property": "Bader charges", "method": {"name": "r²SCAN, with Bader's analysis of the density", "program": "our DFT code", "known_error": "In our tests on over 100 crystals, our DFT code's and VASP's mean charges of an element differed by 0.01 e in the median, and by about 0.3 e at most, in perchlorates, where our DFT code's match a calculation with all the electrons."}, "notes": ["Sites are numbered by element in the order of the structure's list, and are given only where an element's atoms differ by 0.05 e or more.", "A Bader charge is not an oxidation state: in a salt it's usually smaller, and in an alloy it also counts how the atoms share the space.", "Our own script averages the atoms' charges, and gives any maximum of the density on a bond between two like atoms of a non-metal or metalloid to those atoms.", "The remaining notes are on the crystal's structure and ground state.", "The gap in r²SCAN is typically 20 to 30% too narrow, by our tests."], "caution": "The crystal's structure or ground state is in some doubt; see the notes after the results.", "values": {"mean_charges_e": {"Na": 0.92, "Al": 2.63, "S": 4.14, "O": -1.48}, "charges_of_unlike_sites_e": {"O1": -1.5, "O2": -1.42, "O3": -1.5}, "mean_basin_volumes_Å3": {"Na": 9.1, "Al": 3.2, "S": 3.4, "O": 14.9}}, "structure": {"cell": {"a": 7.861, "b": 5.042, "c": 7.035, "beta": 92.43}, "sites": [["Na", "2a", 0, 0, 0], ["Al", "2c", 0, 0, 0.5], ["S", "4i", 0.3612, 0, 0.7161], ["O", "4i", 0.2309, 0, 0.559], ["O", "4i", 0.2936, 0, 0.9029], ["O", "8j", 0.0295, 0.2605, 0.3073]], "relaxed_in": "r²SCAN", "starting_structure": "a calculated one from the Materials Project"}, "ground_state": {"method": "r²SCAN", "program": "our DFT code", "energy_above_hull_meV_per_atom": 0, "magnetic_order": "none"}, "notes_on_the_results": {"notes": ["The remaining notes are on the crystal's structure and ground state.", "Learned potentials relaxed some other structures of this formula and put them higher, and DFT didn't calculate them, so one may still be lower."]}, "run_times": {"this_property": ["Our DFT code, r²SCAN single point with Bader charges (12 atoms, 288 k-points): 35 s on 4 vCPUs (Intel Xeon)."]}}